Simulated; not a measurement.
{"formula": "CsKPtBi2", "space_group": "Pmma", "property": "refractive index and optical absorption", "method": {"name": "r²SCAN+rVV10 by independent particles, moved to HSE06's gap, without excitons, local fields, phonons or spin–orbit coupling", "program": "dft", "known_error": "In our tests on 54 crystals with direct gaps over 1.2 eV, it missed the refractive index measured below the gap by 3% on average, while Abbe numbers were about a quarter too high, and absorption near the edge was often only half the measured."}, "notes": ["The onsets share the error of HSE06's gap. In our tests on nine compounds of Pd, Pt or Ir without moments, none an oxide, fluoride or chloride, HSE06 missed the measured gap by 0.3 eV on average, either way.", "Coordinates of k are in the reciprocal axes of the conventional cell.", "The remaining notes are on the crystal's structure and ground state.", "The ground state's two gaps alone don't show whether spin–orbit coupling has inverted the bands.", "Without spin–orbit coupling, the gap in r²SCAN+rVV10 of a compound of Pb, Bi or Po can be far wider than the real one, as it is in PbTe and Bi₂Te₃."], "caution": "Some of these results are doubtful; see the notes after them.", "values": {"refractive_index_at_long_wavelengths": 3.77, "electronic_permittivity": 14.8, "refractive_index_at_589_nm": 2.74, "refractive_index_at_589_nm_by_polarisation": {"along a": 3.19, "along b": 2.48, "along c": 2.55}, "birefringence_at_long_wavelengths": 1.732, "birefringence_at_589_nm": 0.705, "abbe_number": null, "onset_of_direct_absorption_at_1_per_μm_eV": 0.58, "onset_above_band_gap_eV": 0.13, "onset_of_direct_absorption_at_10_per_μm_eV": 1.14, "direct_absorption_at_589_nm_per_μm": 31, "efficiency_of_an_ideal_solar_cell_0.5_μm_thick_by_direct_absorption_percent": 11.6}, "structure": {"cell": {"a": 6.884, "b": 7.175, "c": 7.474}, "sites": [["Cs", "2e", 0.25, 0, 0.2421], ["K", "2f", 0.25, 0.5, 0.3497], ["Pt", "2b", 0, 0.5, 0], ["Bi", "4k", 0.25, 0.2896, 0.797]], "relaxed_in": "r²SCAN+rVV10", "starting_structure": "a calculated one from the Alexandria database"}, "ground_state": {"method": "r²SCAN+rVV10", "program": "dft", "energy_above_hull_meV_per_atom": 7, "magnetic_order": "none"}, "notes_on_the_results": {"notes": ["Every transition is moved up by 0.29 eV, which makes the least direct gap 0.46 eV, as in HSE06. That is also its band gap, to within 0.02 eV.", "The transition across r²SCAN+rVV10's least direct gap, at the zone-boundary point k = (0, 0.5, 0.5), is forbidden or nearly so: its Kane energy 2|p|²/m is under 0.01 eV. The first transition at that point whose mean Kane energy is 1 eV or more lies 0.26 eV higher.", "Some polarisation reaches 1 per μm at 0.52 eV, and at 1.30 eV all of them do, a spread of 0.78 eV. By axis, it is first reached at 1.30 eV along a, 0.52 eV along b and 1.30 eV along c.", "Up to 7 eV, the mean ε₂, smoothed by 0.1 eV, has peaks of 9.4 at 0.8 eV, 12 at 1.8 eV and 12 at 2.7 eV.", "Light of 589 nm lies above the direct gap, so the index there is the real part of a complex one, which we haven't tested and which can change fast with the wavelength. The mean index rises by 0.1440 from 656 to 486 nm, for an Abbe number of 12.1, which doesn't count, since the crystal absorbs at or near those wavelengths.", "The mean indices, the absorption, its onsets and the efficiency are from n and k averaged over the three principal polarisations, whose permittivities are the eigenvalues of the complex tensor. The electronic permittivity is the mean of those eigenvalues in the static limit, and so needn't be the mean index squared. At 589 nm the three polarisations have indices of 2.48, 2.55 and 3.19, and coefficients 4πk/λ of 30, 29 and 35 per μm. Where the polarisations differ much, a real film or powder can be far from their mean, depending on its grains' size and orientation.", "Sunlight (AM1.5G) offers 66.8 mA/cm² above the band gap of 0.45 eV, of which a film 500 nm thick on a mirror, with no reflection at its front, absorbs 64.3. With only the radiative loss of a perfect absorber with that gap, a film's efficiency would be 11.6%. That is as uncertain as the absorption near the edge.", "The shift exceeds the gap that it corrects, so the strength of the absorption near the edge is uncertain. If p, d or f levels of Pt and Bi form a band edge, spin–orbit coupling mixes them, which can brighten a weak or forbidden transition, though not one that parity forbids, and can shrink the spread between polarisations.", "Spin–orbit coupling, which is left out, widens the least direct gap by 0.13 eV, and may move the onsets by as much.", "Spin–orbit coupling may invert these bands, which would make this spectrum's edge false."]}, "run_times": {"this_property": ["HSE06 single point with band energies, 2 runs (10 atoms, 54 k-points): 48 s (bands at 4 k-points) and 49 s (bands at 10 k-points) on 16 vCPUs (Intel Xeon).", "r²SCAN+rVV10 single point with independent-particle optics (10 atoms, 96 k-points, 48-point k-mesh for the optics, 139 bands, k·p interpolation between the k-points): 2.4 min on 4 vCPUs (Intel Xeon).", "r²SCAN+rVV10 single point with independent-particle optics (10 atoms, 96 k-points, 1 k-point for the optics, 25 empty bands): 63 s on 4 vCPUs (Intel Xeon).", "Together these used 40 vCPU-minutes."]}}